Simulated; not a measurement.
{"formula": "Y6IrCu2", "space_group": "Immm", "property": "orbital make-up of the electronic states", "method": {"name": "r²SCAN, with Löwdin's projections of the states", "program": "our DFT code", "known_error": "In our tests on 61 crystals, our DFT code and VASP agreed within 0.05 eV on a centre and 1 point on a share nine times in ten, but another choice of orbitals often changes a share by 10 to 60% of itself, and typically moves a centre by 0.1 eV, or by 0.3 for an early metal's d and 0.7 for a metal's p."}, "notes": ["Our DFT code projects the states on free atoms' orbitals, made orthogonal by Löwdin's method, and our own script averages over energy, so counts and shares are approximate.", "A shell's centre is the mean energy of the middle 80% of its filled states, over all its element's atoms, and its marks are the means around their 10% and 90% points. Its count includes its share of the bonds, so a formally empty shell has one too.", "Energies are from the Fermi level, and states are counted down to −12 eV, or −17 for Y 4d. A shell may have gaps between its marks, so its centre is a mean and needn't be a level. Weight in a distant band can pull a mark far out, and the centre too.", "Densities of states are of both spins, and are converged to about 5%, except beside narrow peaks and in dips. Those at the Fermi level are averaged over about 0.1 eV, so beside a steep edge they take in its tail.", "The rest of the states lies in shells that aren't named, such as most elements' outer s, or in no orbital, as between the atoms. Most metals' empty p shells aren't projected on, so their neighbours' counts and shares take in part of that weight.", "The d shell of Y is wide enough to take in part of the neighbours' states, so its weight in the filled states and at the Fermi level can be too high.", "These states are calculated without spin–orbit coupling, which would split Ir 5d."], "structure": {"cell": {"a": 9.483, "b": 9.657, "c": 9.626}, "sites": [["Y", "8l", 0, 0.1742, 0.2553], ["Y", "8m", 0.3295, 0, 0.2978], ["Y", "8n", 0.2613, 0.1821, 0], ["Ir", "2a", 0, 0, 0], ["Ir", "2b", 0, 0.5, 0.5], ["Cu", "4f", 0.3806, 0.5, 0], ["Cu", "4g", 0, 0.3505, 0]], "relaxed_in": "r²SCAN", "starting_structure": "a calculated one from the Alexandria database"}, "values": {"filled_shells": {"Y 4d": {"electrons_per_atom": 2.1, "centre_eV": -1.57, "lower_mark_eV": -3.7, "upper_mark_eV": -0.3}, "Ir 5d": {"electrons_per_atom": 8.1, "centre_eV": -2.52, "lower_mark_eV": -3.1, "upper_mark_eV": -1.7}, "Cu 3d": {"electrons_per_atom": 9.7, "centre_eV": -3.4, "lower_mark_eV": -3.9, "upper_mark_eV": -2.8}}, "states_at_the_fermi_level_per_eV_per_atom": 0.83, "mean_states_per_eV_per_atom_in_ranges_from_the_fermi_level": {"−1.5 to 0 eV": 0.71, "−0.3 to 0 eV": 0.73, "0 to 0.3 eV": 0.78, "0 to 1.5 eV": 1.03}, "shares_at_the_fermi_level_percent": {"Y 4d": 73, "Ir 5d": 3, "Cu 3d": 2, "the rest": 22}, "states_at_the_fermi_level_per_eV_per_atom_of_its_element": {"Y 4d": 0.91, "Ir 5d": 0.2, "Cu 3d": 0.086}}, "ground_state": {"method": "r²SCAN", "program": "our DFT code", "energy_above_hull_meV_per_atom": 53, "magnetic_order": "none"}, "notes_on_the_results": {"notes": ["Within 1.5 eV of the Fermi level the density of states, per eV and atom and averaged over about 0.1 eV, is highest (1.79) at +1.15 eV. Within 1.5 eV of the Fermi level it is lowest (0.36) at −1.45 eV."]}, "run_times": {"this_property": ["Our DFT code, r²SCAN single point with density of states (18 atoms, 6×6×6 k-mesh, 10×10×10 k-mesh for the density of states): 99 s on 16 vCPUs (Intel Xeon)."]}}